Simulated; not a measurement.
{"film": "amorphous In–Ga–Zn oxide (In:Ga:Zn = 2:1:1)", "defect": "one added H", "method": "Plane-wave PAW DFT in VASP 6.6.1, with the potentials In_d, Ga_d_GW, Zn, O and H, at 450 eV, in a periodic amorphous cell of about 72 metal atoms, made self-consistent at the one k-point (¼, ¼, ¼). Each run begins with a rough one in PBEsol, which in a charged cell gives a BRMIX warning, as it starts from neutral atoms. Every run is a single point at a structure that r²SCAN relaxed in our DFT code, in a cell that a learned potential had quenched. A defect's structure is a minimum from a search about one site. It needn't be the lowest there, nor its charge the stable one. The cell has one defect for about 100 O, and a uniform background cancels any charge. Its O are matched to the perfect film's by the least movement, which also names any vacant site, and a distance from the defect is from the nearest of that site and its H. r²SCAN and LAK are meta-GGAs, and HSE06 is a screened hybrid. A quadrupole coupling, as NMR sees it, is C_Q = eQV_zz/h, where V_zz is the largest principal value in size of the electric field gradient at the nucleus, with the atoms at rest and no spin. η is that tensor's asymmetry, from 0 to 1, and near 1 the sign of C_Q means little. Q is 2.85783 for ²H, −25.58 for ¹⁷O, 772 for ¹¹⁵In, 107 for ⁷¹Ga and 122 for ⁶⁷Zn, in mb (Pyykkö, Mol. Phys. 116, 1328, 2018), the last good to 8%. The cores are frozen, so their polarisation is left out. The atoms described are any H, any hydroxyl's O, the nearest metal to any H on metal and, where electrons are trapped, the nearby metal or pair of metals whose spheres gain most s electrons in r²SCAN. Beside an H, those must also match the metals that hold the electrons in our DFT code. If that leaves no O or no metal, the most changed one is added, which is that within 4 Å whose 1s level the defect moves most, up or down. In, Ga and Zn count as bonded to O within 2.65, 2.35 and 2.5 Å, and to H within 2.45, 2.2 and 2.25, and H to O within 1.3.", "film's_making": "The film is modelled by 8 cubic, periodic and stoichiometric cells of 171 atoms, with no surface and no hydrogen of their own. A learned potential cooled each from a melt, at 10 K/ps from 1,900 to 700 K, at no pressure. r²SCAN relaxed the cells to zero pressure, though a cube keeps a shear stress of about 1 GPa, and aged them: it put a vacancy (neutral, and +2) or a proton at each O, or a hydride beside each metal atom, relaxed, undid that and relaxed again, and kept any form that was over 0.04 eV lower with no O–O or metal–metal bond. A wider search can still find lower ones. A sputtered or ALD film isn't made so, and its structure may differ.", "known_errors": "Against PySCF's r²SCAN with all electrons in 11 small molecules, the gradients at In, Ga and Zn were on average 10 to 12% too small with the usual potentials, and 2 to 4% with semicore ones, which free the next s and p shells. With either they were about 4% too small at O, and 3% too large at H. In four cells of amorphous InGaZnO₄, semicore potentials raised In's by 10%, Ga's by 9% and Zn's by 4%. No value here is corrected for that. In five defects' cells with the usual potentials, a cutoff of 600 eV or four k-points moved an element's in r²SCAN by under 1% on average. No larger cell was tried, and no second code has repeated a film.", "lab_check": "Against seven measured couplings of Zn, Ga and O in crystalline oxides and hydroxides, r²SCAN's median miss was 20%, which misses our bar of 15%, LAK's 20% and HSE06's 18%. r²SCAN's were 20 to 26% too small at three Ga, 43% at the one Zn, and up to 17% too large at three O. With semicore potentials, which we tried afterwards, its median miss was 18%. We found none at In or H, or in a film.", "series": "Quadrupole couplings: added H atoms in amorphous In–Ga–Zn oxide (In:Ga:Zn = 2:1:1)", "cell": {"name": "cell 3, site 140", "atoms_with_no_defect": "In36 Ga18 Zn18 O99", "side_Å": 13.0, "film's_density_g/cm³": 6.1}, "charge": "−1", "hydrogen_is": "H on metal", "atoms_within_4_Å_of_the_defect_or_described_below,_by_their_numbers_in_this_cell,_xyz_in_Å": "H 171: 0.00 0.00 0.00; In 21: 0.04 1.05 1.50; Zn 60: -1.63 -0.90 0.05; Zn 57: 1.08 -0.98 -1.18; Zn 67: -0.59 1.58 -1.56; O 144: 1.24 0.93 -1.74; O 156: -0.14 -2.36 -0.16; O 140: -1.76 0.05 -1.66; O 109: -2.07 0.42 1.53; O 133: 0.49 -0.93 2.44; O 143: 2.42 -1.22 0.37; O 153: -0.66 2.71 0.13; O 152: 1.96 1.76 1.16; Ga 43: 2.97 0.26 1.26; In 5: 1.19 -2.79 1.51; Zn 56: 2.26 2.70 -0.47; O 79: -2.88 -2.36 0.05; O 131: 1.71 -2.24 -2.54; In 20: -1.92 -0.79 3.28; O 170: -0.53 2.47 3.03; Ga 45: -1.23 -3.65 -0.92", "about_this_form": ["This form came from a search for H on metal, which usually isn't the lowest at this charge: in r²SCAN a hydroxyl beside a metal–metal bond is often lower."], "nuclei": [{"nucleus": "²H of atom 171", "is": "an H on metal", "neighbours_(and_how_many_O_each_metal_has)": "In at 1.84 Å (5 O), Zn at 1.86 Å (4 O), Zn at 1.87 Å (4 O); nearest O at 2.33 and 2.37 Å", "C_Q_MHz": {"r²SCAN": 0.045, "LAK": 0.046, "HSE06": 0.046}, "η": {"r²SCAN": 0.66, "LAK": 0.66, "HSE06": 0.69}}, {"nucleus": "¹⁷O of atom 156", "is": "the most changed O within 4 Å", "neighbours_(and_how_many_O_each_metal_has)": "Ga at 1.85 Å (5 O), Zn at 2.10 Å (4 O), Zn at 2.10 Å (4 O), In at 2.17 Å (6 O)", "from_the_defect_Å": 2.37, "in_the_perfect_film": "Ga at 1.85 Å (4 O), Zn at 2.06 Å (4 O), Zn at 2.06 Å (4 O), In at 2.20 Å (6 O)", "moved_from_there_Å": 0.05, "in_the_perfect_film_in_r²SCAN": {"C_Q_MHz": 2.9, "η": 0.85}, "C_Q_MHz": {"r²SCAN": 3.36, "LAK": 3.22, "HSE06": 3.51}, "η": {"r²SCAN": 0.66, "LAK": 0.67, "HSE06": 0.7}}, {"nucleus": "¹¹⁵In of atom 21", "is": "the nearest metal to an H on metal", "neighbours": "O at 2.08, 2.15, 2.20, 2.24 and 2.26 Å; H at 1.84 Å; nearest metal Zn at 2.94 Å", "from_the_defect_Å": 1.84, "in_the_perfect_film": "O at 2.05, 2.09, 2.12, 2.17 and 2.21 Å; nearest metal Ga at 3.00 Å", "moved_from_there_Å": 0.2, "in_the_perfect_film_in_r²SCAN": {"C_Q_MHz": 292, "η": 0.76}, "C_Q_MHz": {"r²SCAN": 216, "LAK": 215, "HSE06": 225}, "η": {"r²SCAN": 0.25, "LAK": 0.28, "HSE06": 0.28}}], "other_atoms_within_4_Å": {"columns": "the atom (and its neighbours), its distance from the defect in Å, C_Q in MHz in the perfect film in r²SCAN, the same here in r²SCAN, LAK and HSE06, and η here in r²SCAN", "rows": ["Zn 60 (4 O and 1 H, was 4 O) 1.86 20.1 -13.8 -14.3 -14.7 0.74", "Zn 57 (4 O and 1 H, was 4 O) 1.87 -19.6 20.9 21.7 21.5 0.47", "Zn 67 (4 O) 2.30 -17.2 15.2 15.4 15.6 0.51", "O 144 (GaZn3) 2.33 4.35 3.73 3.40 3.86 0.43", "O 140 (GaZn2) 2.42 4.23 4.44 4.03 4.64 0.56", "O 109 (In3Zn, was In2Zn) 2.61 2.13 -1.43 -1.43 -1.55 0.56", "O 133 (In3Zn, was In2GaZn) 2.66 -3.67 -3.62 -3.48 -3.79 0.99", "O 143 (In2GaZn) 2.74 2.28 -2.25 -2.16 -2.32 0.79", "O 153 (In3Zn) 2.79 4.27 3.80 3.49 4.05 0.27", "O 152 (InGaZn) 2.88 4.45 4.57 4.33 4.69 0.39", "Ga 43 (4 O, was 5 O) 3.24 13.9 15.1 15.1 15.6 0.38", "In 5 (6 O) 3.38 -109 -105 -103 -111 0.63", "Zn 56 (5 O) 3.55 -23.7 -24.4 -24.8 -25.3 0.47", "O 79 (InGaZn2, was InZn2) 3.73 4.09 2.99 2.81 3.16 0.79", "O 131 (In2Zn2) 3.79 2.20 1.69 1.62 1.72 0.20", "In 20 (5 O, was 4 O) 3.88 -260 257 256 271 0.43", "O 170 (In3Zn) 3.94 -0.99 -1.24 -1.19 -1.25 0.47", "Ga 45 (5 O, was 4 O) 3.96 -10.0 -18.7 -18.9 -19.5 0.99"]}, "run_times": ["r²SCAN ground state, with core levels and field gradients, in VASP, 2 runs (171 to 172 atoms): 431 to 623 s each on 16 vCPUs (AMD EPYC, Intel Xeon).", "LAK ground state, with core levels and field gradients, in VASP (172 atoms): 1,137 s on 16 vCPUs (Intel Xeon).", "HSE06 ground state, with core levels and field gradients, in VASP (172 atoms): 3,160 s on 16 vCPUs (AMD EPYC)."]}